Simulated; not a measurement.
{"formula": "Ca4Cu2Al3", "space_group": "C2/m", "property": "plasma frequency and Fermi velocity", "method": {"name": "r²SCAN", "program": "The DFT code and BoltzTraP2 26.3.1", "known_error": "In our tests on 28 metals, its plasma frequencies missed the measured ones by 13% in the median and were mostly too high, most of all in the magnets Fe and FeSn, at 1.7 and 2.6 times the measured."}, "notes": ["BoltzTraP2 interpolated the bands from 6132 irreducible k-points. The sums over the Fermi surface are at 300 K, without spin–orbit coupling. The plasma frequency is Drude's, unscreened. All electrons are taken to have one mean free path λ, which isn't calculated. Correlations that make electrons heavier are left out."], "values": {"plasma_frequency_eV": 3.38, "rms_fermi_velocity_1e5_m_per_s": 4.83, "resistivity_times_mean_free_path_1e-16_ohm_m2": 23.0, "lowest_plasma_frequency_eV": 2.81, "highest_plasma_frequency_eV": 4.06, "resistivity_times_mean_free_path_along_best_axis_1e-16_ohm_m2": 18.8, "resistivity_times_mean_free_path_along_worst_axis_1e-16_ohm_m2": 29.4}, "structure": {"cell": {"a": 15.274, "b": 4.112, "c": 7.253, "beta": 108.12}, "sites": [["Ca", "4i", 0.232, 0, 0.1808], ["Ca", "4i", 0.4167, 0, 0.6209], ["Cu", "4i", 0.4144, 0, 0.058], ["Al", "2a", 0, 0, 0], ["Al", "4i", 0.0907, 0, 0.7362]], "relaxed_in": "r²SCAN", "starting_structure": "a calculated one from the Alexandria database"}, "ground_state": {"method": "r²SCAN", "program": "dft", "energy_above_hull_meV_per_atom": 53, "magnetic_order": "none"}, "notes_on_the_results": {"notes": ["The plasma frequency is 4.06 eV along b, 3.13 normal to the ab plane and 2.81 along a, with a root mean square of 3.38. On their own k-mesh, these sums have 0.45 states per eV and atom at the Fermi level.", "The resistivity times λ is 18.8 × 10⁻¹⁶ Ω m² along b, 23.1 at 6° from c and 29.4 at 6° from the normal to the bc plane, with a harmonic mean of 23.0."]}, "run_times": {"this_property": ["r²SCAN single point with band energies, 13 runs (9 atoms, 225 k-points): from 8 s (bands at 112 k-points) to 29 s (bands at 1,533 k-points) on 16 vCPUs (AMD EPYC), summing to 4.2 min.", "BoltzTraP2, band interpolation and Boltzmann transport, 4 runs (9 atoms, 6 bands): from 4 s (112 irreducible k-points) to 19 s (2,018 irreducible k-points) on 4 vCPUs (AMD EPYC), summing to 33 s.", "BoltzTraP2, band interpolation and Boltzmann transport (9 atoms, 6 bands, 6,132 irreducible k-points): 92 s on 32 vCPUs (AMD EPYC).", "Together these used 2.0 vCPU-hours."]}}